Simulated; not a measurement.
{"formula": "ScAg2Al", "space_group": "P6_3/mmc", "property": "electric field gradients and quadrupole couplings", "method": {"name": "r²SCAN", "program": "dft", "known_error": "In our tests on 74 crystals, 83 quadrupole couplings of various elements lay typically 10% from the measured ones, and within 25% four times in five, though small ones can be far off."}, "notes": ["The gradients are for atoms at rest. Vzz is the tensor's principal value of largest size. A coupling is the size of eQVzz/h, for the isotope's tabulated quadrupole moment Q (Stone, IAEA, INDC(NDS)-0833, 2021)."], "caution": "Some of these results are doubtful; see the notes after them.", "structure": {"cell": {"a": 4.465, "c": 8.6}, "sites": [["Sc", "2c", "1/3", "2/3", 0.25], ["Ag", "4f", "1/3", "2/3", 0.5858], ["Al", "2a", 0, 0, 0]], "relaxed_in": "r²SCAN", "starting_structure": "a calculated one from the Open Quantum Materials Database"}, "values": {"sites": {"Sc": {"Vzz_1e21_V_per_m2": -1.57, "asymmetry": 0.0, "isotope": "45Sc", "quadrupole_coupling_size_MHz": 8.35, "highest_NQR_line_MHz": 1.79}, "Ag": {"Vzz_1e21_V_per_m2": -0.78, "asymmetry": 0.0}, "Al": {"Vzz_1e21_V_per_m2": 3.47, "asymmetry": 0.0, "Vzz_axis": "along c", "isotope": "27Al", "quadrupole_coupling_size_MHz": 12.3, "highest_NQR_line_MHz": 3.7}}}, "ground_state": {"method": "r²SCAN", "program": "dft", "energy_above_hull_meV_per_atom": 58, "magnetic_order": "none"}, "notes_on_the_results": {"notes": ["By Löwdin's projections, Al's p orbital along the axis of Vzz holds 0.80 electrons, and the two across it 1.03 each on average. These counts move charge from anions to cations, so they compare only between sites with like neighbours, and to about 0.03 electron. In our tests such counts followed large changes of a gradient, but not always those of about 10%.", "At Sc and Ag, a coarser mesh of k-points may change the gradient by up to a quarter, or by 0.04 × 10²¹ V/m² where it is small.", "The remaining notes are on the crystal's structure and ground state.", "The crystal lies 58 meV per atom above another structure of this formula, a measured one (COD 1509642) in space group Fm-3m."]}, "run_times": {"this_property": ["r²SCAN single point with electric field gradients (8 atoms, 3,240 k-points): 8 s on 16 vCPUs (AMD EPYC).", "r²SCAN single point with electric field gradients (8 atoms, 1,568 k-points): 13 s on 4 vCPUs (AMD EPYC).", "r²SCAN single point (8 atoms, 726 k-points): 13 s on 4 vCPUs (AMD EPYC).", "Together these used 3.9 vCPU-minutes."]}}